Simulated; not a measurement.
{"formula": "Ni2Zn", "space_group": "Pnma", "property": "relaxed structure and formation energy", "method": {"name": "r²SCAN", "program": "dft", "known_error": "On magnetic metals in our tests, it missed measured formation enthalpies by 0.08 eV per atom and volumes by 2% on average. Its competing phases and elements may have used any of our builds. Put on one zero, their energies agreed within 0.13 meV per atom in nine of ten, but about one magnetic run in fifty ended in another state."}, "notes": ["A learned potential took the relaxation's first steps, and DFT finished it. No distortion of lower symmetry was looked for, except any that an order of spins or orbitals brings, so the crystal may be unstable against one.", "The hull is built from a list of measured and predicted phases of these elements, in the same method. Most of those were relaxed by a learned potential and then loosely by DFT, which in a few left the potential's cell as it was.", "In our tests the cohesive energies of 22 transition metals missed by 0.4 eV per atom on average, and a compound carries its elements' errors in proportion.", "The states at the Fermi level are averaged over about 0.1 eV.", "A label such as Ni1 counts that element's sites, in the structure's order.", "The formation energy is relative to ferromagnetic fcc Ni and hcp Zn."], "caution": "Some of these results are doubtful; see the notes after them.", "values": {"formation_energy_eV_per_atom": -0.14, "energy_above_hull_meV_per_atom": 29, "cohesive_energy_eV_per_atom": 3.73, "band_gap_eV": 0.0, "states_at_fermi_level_per_eV_per_atom": 0.53, "unenhanced_sommerfeld_coefficient_mJ_per_K2_per_mol_of_atoms": 1.26, "density_g_per_cm3": 9.06, "volume_Å3_per_atom": 11.17, "magnetic_order": "ferromagnetic", "kind_of_order_is_decided_in_this_method": true, "net_moment_μB_per_formula_unit": 0.4, "dimensions_of_bonding": 3, "is_polar": false, "nearest_neighbours_Å": {"Ni–Zn": 2.46, "Ni–Ni": 2.47}, "neighbours": {"Ni1": "7 Ni at 2.47 to 2.55 Å and 5 Zn (2 at 2.49, 2 at 2.51 and 1 at 2.52 Å) [cuboctahedron]", "Ni2": "5 Zn (2 at 2.46, 2 at 2.49 and 1 at 2.53 Å) and 7 Ni at 2.47 to 2.55 Å [cuboctahedron]", "Zn": "10 Ni at 2.46 to 2.53 Å and 2 Zn at 2.62 Å [cuboctahedron]"}, "lowest_mixture_of_other_formulas": [{"formula": "NiZn", "space_group": "P4/mmm", "share_of_atoms": 0.667, "formation_energy_eV_per_atom": -0.254, "structure_is_from": "the Materials Project"}, {"formula": "Ni", "share_of_atoms": 0.333}], "energy_above_that_mixture_meV_per_atom": 29}, "structure": {"cell": {"a": 4.993, "b": 3.607, "c": 7.443}, "sites": [["Ni", "4c", 0.1102, 0.25, 0.2493], ["Ni", "4c", 0.1301, 0.25, 0.5806], ["Zn", "4c", 0.1371, 0.25, 0.9108]], "relaxed_in": "r²SCAN", "before_relaxation": {"source": "a calculated one from the Alexandria database", "space_group": "Pnma", "cell": {"a": 5.045, "b": 3.679, "c": 7.526}, "sites": [["Ni", "4c", 0.1085, 0.25, 0.2489], ["Ni", "4c", 0.131, 0.25, 0.5798], ["Zn", "4c", 0.1382, 0.25, 0.9102]]}}, "notes_on_the_results": {"notes": ["Learned potentials relaxed some other structures of this formula and put them higher, and DFT didn't calculate them. The nearest are in space groups P6_3/mmc and Fd-3m, and are estimated to lie about 120 and 135 meV per atom higher.", "The relaxed crystal is itself among the listed phases, one built by analogy with a form of Pd₂Zn.", "DFT often gives a metal weak moments that the real one lacks, so this one's may not be real."]}, "run_times": {"relaxation_and_ground_state": ["The learned potential PET-OMat, first guess at the structure, which DFT may not use (12 atoms): 16 s on 4 vCPUs (AMD EPYC).", "r²SCAN single point, 10 runs (12 atoms): from 9 s (240 k-points, light settings) to 80 s (240 k-points, spin-polarised, light settings) on 4 vCPUs (Intel Xeon), summing to 7.2 min.", "r²SCAN single point, 12 runs: from 11 s (24 atoms, 120 k-points, spin-polarised, light settings) to 38 s (12 atoms, 700 k-points, spin-polarised) on 16 vCPUs, summing to 4.8 min.", "r²SCAN relaxation, 2 runs (12 atoms): 23 s (288 k-points, spin-polarised, 5 steps) and 30 s (700 k-points, 6 steps) on 16 vCPUs (Intel Xeon).", "r²SCAN single point with band energies (12 atoms, 700 k-points, bands at 292 k-points, spin-polarised): 43 s on 16 vCPUs (Intel Xeon).", "Together these used 2.2 vCPU-hours."]}}